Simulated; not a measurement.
{"formula": "Sr6Fe5O15", "space_group": "P1", "property": "refractive index and optical absorption", "method": {"name": "r²SCAN+U by independent particles, moved to HSE06's gap, without excitons, local fields, phonons or spin–orbit coupling", "program": "dft", "known_error": "We have no test on magnets, and in our tests on 54 other crystals with direct gaps over 1.2 eV, it missed the refractive index measured below the gap by 3% on average."}, "notes": ["The onsets share the error of HSE06's gap. In our tests on 44 magnetic insulators of 3d metals, HSE06 missed the measured gap, mostly an edge of absorption, by 0.7 eV on average, and was usually too wide.", "Coordinates of k are in the reciprocal axes of the conventional cell.", "The remaining notes are on the crystal's structure and ground state.", "In our tests on oxides, the gap in r²SCAN with a U missed measured ones by 0.5 eV on average, and was about as often too wide as too narrow.", "r²SCAN+U can choose the wrong magnetic order, or give one to a crystal that really has none.", "With a U, an order of the d orbitals can distort a crystal far more than it really does."], "caution": "Some of these results are doubtful; see the notes after them.", "structure": {"cell": {"a": 7.008, "b": 7.026, "c": 7.058, "alpha": 87.22, "beta": 86.62, "gamma": 87.08}, "sites": [["Sr", "1a", 0, 0, 0], ["Sr", "1a", 0.1242, 0.5338, 0.8096], ["Sr", "1a", 0.2847, 0.3547, 0.3556], ["Sr", "1a", 0.4597, 0.8497, 0.1742], ["Sr", "1a", 0.6401, 0.7094, 0.6351], ["Sr", "1a", 0.8247, 0.1796, 0.4984], ["Fe", "1a", 0.0437, 0.7521, 0.4067], ["Fe", "1a", 0.2386, 0.9519, 0.5923], ["Fe", "1a", 0.4385, 0.1537, 0.7956], ["Fe", "1a", 0.6428, 0.361, 0.9936], ["Fe", "1a", 0.8445, 0.5603, 0.1982], ["O", "1a", 0.1006, 0.6398, 0.1453], ["O", "1a", 0.1438, 0.0167, 0.3359], ["O", "1a", 0.183, 0.203, 0.7189], ["O", "1a", 0.3071, 0.6959, 0.4956], ["O", "1a", 0.3599, 0.8974, 0.8477], ["O", "1a", 0.3915, 0.2174, 0.0446], ["O", "1a", 0.4941, 0.0746, 0.5397], ["O", "1a", 0.4961, 0.4011, 0.7439], ["O", "1a", 0.5924, 0.4904, 0.2489], ["O", "1a", 0.6911, 0.1109, 0.8583], ["O", "1a", 0.7659, 0.6006, 0.9295], ["O", "1a", 0.789, 0.8125, 0.2848], ["O", "1a", 0.8932, 0.3068, 0.1333], ["O", "1a", 0.9439, 0.5016, 0.4873], ["O", "1a", 0.9796, 0.8632, 0.6603]], "relaxed_in": "r²SCAN+U (U = 2.5 eV on Fe)", "starting_structure": "a guess, made by putting other elements into another crystal's structure, and relaxing or resizing it with learned potentials"}, "values": {"refractive_index_at_long_wavelengths": 2.2, "electronic_permittivity": 4.86, "refractive_index_at_589_nm": 2.33, "refractive_index_at_589_nm_by_polarisation": {"at 40° from a": 2.14, "at 32° from c": 2.22, "at 46° from b": 2.6}, "birefringence_at_long_wavelengths": 0.249, "birefringence_at_589_nm": 0.462, "abbe_number": null, "onset_of_direct_absorption_at_1_per_μm_eV": 1.93, "onset_above_band_gap_eV": 0.06, "onset_of_direct_absorption_at_10_per_μm_eV": 2.93, "direct_absorption_at_589_nm_per_μm": 5.6, "efficiency_of_an_ideal_solar_cell_0.5_μm_thick_by_direct_absorption_percent": 22.5}, "ground_state": {"method": "r²SCAN+U", "program": "dft", "energy_above_hull_meV_per_atom": 94, "magnetic_order": "ferrimagnetic", "kind_of_order_is_decided_in_this_method": false}, "notes_on_the_results": {"notes": ["Every transition is moved up by 1.09 eV, which makes the least direct gap 1.92 eV, as in HSE06. The band gap in HSE06 is 1.86 eV, and without a phonon or the flip of a spin nothing is absorbed between the two.", "The transition across r²SCAN+U's least direct gap, at a point near k = (0.33, 0.13, 0.25), is forbidden or nearly so: its Kane energy 2|p|²/m is under 0.01 eV. No transition at that point up to 3.0 eV higher has a mean Kane energy of 1 eV.", "The polarisations' onsets lie close together: their spread, from where one reaches 1 per μm to where all do, is 0.07 eV.", "Up to 9 eV, the mean ε₂, smoothed, has 5 peaks, of which the lowest in energy and the most prominent are 0.90 at 2.1 eV, 3.5 at 3.8 eV, 4.8 at 5.3 eV and 3.5 at 7.5 eV.", "Light of 589 nm lies above the direct gap, so the index there is the real part of a complex one, which we haven't tested and which can change fast with the wavelength. The mean index rises by 0.0734 from 656 to 486 nm, for an Abbe number of 18.0, which doesn't count, since the crystal absorbs at or near those wavelengths.", "Sunlight (AM1.5G) offers 17.9 mA/cm² above the band gap of 1.86 eV, of which a film 500 nm thick on a mirror, with no reflection at its front, absorbs 15.6 by direct transitions. With only the radiative loss of a perfect absorber with that gap, a film's efficiency would be 22.5%. That is as uncertain as the absorption near the edge.", "The shift exceeds the gap that it corrects, so the strength of the absorption near the edge is uncertain. Where that absorption is strong, the index is uncertain too, even at long wavelengths. In a magnet one shift for all transitions is crude, and those within an ion's own shell, which colour many such crystals, are missing.", "The remaining notes are on the crystal's structure and ground state.", "The crystal's relaxation began in space group R32 with 26 atoms in the primitive cell, and didn't keep that symmetry.", "The magnetic order is undecided, since the states that were compared may fill their orbitals differently.", "Against the structure on which the magnetic orders were first compared, the lowest one's relaxation shifts atoms by up to 0.22 Å."]}, "run_times": {"this_property": ["HSE06 single point with band energies (26 atoms, 3×3×3 k-mesh, bands at 10 k-points, spin-polarised): 3.1 min on 16 vCPUs (AMD EPYC).", "r²SCAN+U single point with independent-particle optics, 2 runs (26 atoms, 128 k-points, spin-polarised): 4.7 min (1 k-point for the optics, 89 empty bands) and 26 min (131 empty bands) on 16 vCPUs (AMD EPYC).", "Together these used 8.9 vCPU-hours."]}}